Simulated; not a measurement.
{"formula": "YMg6Ti", "space_group": "P4/mmm", "property": "relaxed structure and formation energy", "method": {"name": "r²SCAN", "program": "dft", "known_error": "On alloys and other crystals with few anions or none in our tests, it missed measured formation enthalpies by 0.05 eV per atom and volumes by 1.5% on average. Its competing phases and elements may have used any of our builds. Put on one zero, their energies agreed within 0.13 meV per atom in nine of ten, but about one magnetic run in fifty ended in another state."}, "notes": ["A learned potential took the relaxation's first steps, and DFT finished it. No distortion of lower symmetry was looked for, except any that an order of spins or orbitals brings, so the crystal may be unstable against one.", "The hull is built from a list of measured and predicted phases of these elements, in the same method. Most of those were relaxed by a learned potential and then loosely by DFT, which in a few left the potential's cell as it was.", "In our tests the cohesive energies of 22 transition metals missed by 0.4 eV per atom on average, and a compound carries its elements' errors in proportion.", "The states at the Fermi level are averaged over about 0.1 eV.", "A label such as Mg1 counts that element's sites, in the structure's order.", "The formation energy is relative to hcp Y (ferromagnetic in r²SCAN, unlike the real metal; the moments lower that metal by about 40 meV per Y atom), hcp Mg and ω-Ti (lower in r²SCAN than its usual form).", "r²SCAN can give a metal moments that are too large, or that the real one lacks, and can choose the wrong order."], "structure": {"cell": {"a": 6.486, "c": 4.365}, "sites": [["Y", "1a", 0, 0, 0], ["Mg", "2f", 0, 0.5, 0], ["Mg", "4k", 0.2613, 0.2613, 0.5], ["Ti", "1c", 0.5, 0.5, 0]], "relaxed_in": "r²SCAN", "before_relaxation": {"source": "a calculated one from the Alexandria database", "space_group": "P4/mmm", "cell": {"a": 6.482, "c": 4.401}, "sites": [["Y", "1a", 0, 0, 0], ["Mg", "2f", 0, 0.5, 0], ["Mg", "4k", 0.2628, 0.2628, 0.5], ["Ti", "1c", 0.5, 0.5, 0]]}}, "values": {"formation_energy_eV_per_atom": 0.001, "energy_above_hull_meV_per_atom": 52, "cohesive_energy_eV_per_atom": 2.38, "band_gap_eV": 0.0, "states_at_fermi_level_per_eV_per_atom": 0.29, "unenhanced_sommerfeld_coefficient_mJ_per_K2_per_mol_of_atoms": 0.67, "density_g_per_cm3": 2.56, "volume_Å3_per_atom": 22.95, "magnetic_order": "antiferromagnetic", "kind_of_order_is_decided_in_this_method": true, "net_moment_μB_per_formula_unit": 0.0, "dimensions_of_bonding": 3, "is_polar": false, "nearest_neighbours_Å": {"Mg–Ti": 3.09, "Mg–Mg": 3.1, "Y–Mg": 3.24}, "neighbours": {"Y": "12 Mg at 3.24 Å [cuboctahedron]", "Mg1": "8 Mg at 3.17 Å, 2 Y at 3.24 Å and 2 Ti at 3.24 Å [cuboctahedron]", "Mg2": "2 Ti at 3.09 Å, 8 Mg (2 at 3.10, 4 at 3.17 and 2 at 3.39 Å) and 2 Y at 3.24 Å [cuboctahedron]", "Ti": "12 Mg (8 at 3.09 and 4 at 3.24 Å) [cuboctahedron]"}, "lowest_mixture_of_other_formulas": [{"formula": "Y2Mg7", "space_group": "Cmcm", "share_of_atoms": 0.562, "formation_energy_eV_per_atom": -0.092, "structure_is_by_analogy": true}, {"formula": "Mg", "share_of_atoms": 0.312}, {"formula": "Ti", "share_of_atoms": 0.125}], "energy_above_that_mixture_meV_per_atom": 52}, "notes_on_the_results": {"notes": ["Another structure of this formula, one from the Materials Project in space group Amm2, lies 57 meV per atom above the crystal.", "Its electrons could fill whole bands, but these overlap the next by at least 1.24 eV."]}, "run_times": {"relaxation_and_ground_state": ["The learned potential PET-MAD, first guess at the structure, which DFT may not use (8 atoms): 10 s on 4 vCPUs (Intel Xeon).", "r²SCAN single point, 9 runs: from 7 s (8 atoms, 180 k-points, light settings) to 28 s (8 atoms, 504 k-points, spin-polarised) on 4 vCPUs (Intel Xeon), summing to 2.4 min.", "r²SCAN single point, 3 runs (16 atoms, spin-polarised): from 6 s (90 k-points, light settings) to 13 s (256 k-points) on 16 vCPUs, summing to 29 s.", "r²SCAN relaxation, 2 runs (spin-polarised): 7 s (8 atoms, 192 k-points, 4 steps) and 14 s (16 atoms, 96 k-points, 5 steps) on 16 vCPUs.", "r²SCAN single point with band energies (16 atoms, 256 k-points, bands at 88 k-points, spin-polarised): 27 s on 16 vCPUs (Intel Xeon).", "Together these used 31 vCPU-minutes."]}}